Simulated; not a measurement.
{"formula": "Ca2LaGa4", "space_group": "Immm", "property": "relaxed structure and formation energy", "method": {"name": "r²SCAN", "program": "dft", "known_error": "On alloys and other crystals with few anions or none in our tests, it missed measured formation enthalpies by 0.05 eV per atom and volumes by 1.5% on average. Its competing phases and elements may have used one too. Put on one zero, their energies agreed within 0.13 meV per atom in nine of ten, but about one magnetic run in fifty ended in another state."}, "notes": ["A learned potential took the relaxation's first steps, and DFT finished it. No distortion of lower symmetry was looked for, except any that an order of spins or orbitals brings, so the crystal may be unstable against one.", "The hull is built from a list of measured and predicted phases of these elements, in the same method. Most of those were relaxed by a learned potential and then loosely by DFT, which in a few left the potential's cell as it was.", "The states at the Fermi level are averaged over about 0.1 eV.", "A label such as Ga1 counts that element's sites, in the structure's order.", "The formation energy is relative to fcc Ca, double hcp La and α-Ga.", "Our list of phases has no other structure of this formula, so none was compared."], "values": {"formation_energy_eV_per_atom": -0.66, "energy_above_hull_meV_per_atom": 0, "cohesive_energy_eV_per_atom": 3.44, "band_gap_eV": 0.0, "states_at_fermi_level_per_eV_per_atom": 0.5, "unenhanced_sommerfeld_coefficient_mJ_per_K2_per_mol_of_atoms": 1.18, "density_g_per_cm3": 4.66, "volume_Å3_per_atom": 25.35, "magnetic_order": "none", "dimensions_of_bonding": 3, "is_polar": false, "nearest_neighbours_Å": {"Ga–Ga": 2.49, "Ca–Ga": 3.14, "La–Ga": 3.33}, "neighbours": {"Ca": "7 Ga (2 at 3.14, 4 at 3.21 and 1 at 3.27 Å) and 4 Ca at 3.91 Å", "La": "12 Ga (8 at 3.33 and 4 at 3.41 Å)", "Ga1": "2 Ga at 2.52 Å (116° apart), 5 Ca (4 at 3.21 and 1 at 3.27 Å) and 2 La at 3.41 Å", "Ga2": "3 Ga (1 at 2.49 and 2 at 2.52 Å), 2 Ca at 3.14 Å and 4 La at 3.33 Å"}, "lowest_mixture_of_other_formulas": [{"formula": "CaLaGa3", "space_group": "Cmcm", "share_of_atoms": 0.714, "formation_energy_eV_per_atom": -0.708, "structure_is_from": "Alexandria"}, {"formula": "CaGa", "space_group": "Cmcm", "share_of_atoms": 0.286, "formation_energy_eV_per_atom": -0.534, "structure_is_from": "the Materials Project"}], "energy_above_that_mixture_meV_per_atom": -1}, "structure": {"cell": {"a": 4.275, "b": 4.457, "c": 18.625}, "sites": [["Ca", "4i", 0, 0, 0.1857], ["La", "2b", 0, 0.5, 0.5], ["Ga", "4i", 0, 0, 0.3611], ["Ga", "4j", 0.5, 0, 0.4331]], "relaxed_in": "r²SCAN", "before_relaxation": {"source": "a calculated one from the Alexandria database", "space_group": "Immm", "cell": {"a": 4.321, "b": 4.371, "c": 18.927}, "sites": [["Ca", "4i", 0, 0, 0.1868], ["La", "2b", 0, 0.5, 0.5], ["Ga", "4i", 0, 0, 0.3598], ["Ga", "4j", 0.5, 0, 0.4335]]}}, "notes_on_the_results": {"notes": ["The relaxed crystal is itself among the listed phases, one from Alexandria.", "No moments survive from a start with parallel spins."]}, "run_times": {"relaxation_and_ground_state": ["The learned potential PET-MAD, first guess at the structure, which DFT may not use (7 atoms): 15 s on 4 vCPUs (AMD EPYC).", "r²SCAN single point, 4 runs (7 atoms): from 11 s (240 k-points, light settings) to 19 s (240 k-points, spin-polarised, light settings) on 4 vCPUs (AMD EPYC), summing to 60 s.", "r²SCAN relaxation (7 atoms, 243 k-points, 6 steps): 8 s on 16 vCPUs (AMD EPYC).", "r²SCAN single point with band energies (7 atoms, 243 k-points, bands at 220 k-points): 13 s on 16 vCPUs (AMD EPYC).", "Together these used 11 vCPU-minutes."]}}